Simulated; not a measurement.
{"formula": "Mg6InGa5", "space_group": "Immm", "property": "relaxed structure and formation energy", "method": {"name": "r²SCAN", "program": "dft", "known_error": "On alloys and other crystals with few anions or none in our tests, it missed measured formation enthalpies by 0.05 eV per atom and volumes by 1.5% on average. Its competing phases and elements may have used any of our builds. Put on one zero, their energies agreed within 0.13 meV per atom in nine of ten, but about one magnetic run in fifty ended in another state."}, "notes": ["A learned potential took the relaxation's first steps, and DFT finished it. No distortion of lower symmetry was looked for, except any that an order of spins or orbitals brings, so the crystal may be unstable against one.", "The hull is built from a list of measured and predicted phases of these elements, in the same method. Most of those were relaxed by a learned potential and then loosely by DFT, which in a few left the potential's cell as it was.", "The states at the Fermi level are averaged over about 0.1 eV.", "A label such as Mg1 counts that element's sites, in the structure's order.", "The formation energy is relative to hcp Mg, tetragonal In and α-Ga.", "Our list of phases has no other structure of this formula, so none was compared."], "values": {"formation_energy_eV_per_atom": -0.122, "energy_above_hull_meV_per_atom": 45, "cohesive_energy_eV_per_atom": 2.36, "band_gap_eV": 0.0, "states_at_fermi_level_per_eV_per_atom": 0.33, "unenhanced_sommerfeld_coefficient_mJ_per_K2_per_mol_of_atoms": 0.77, "density_g_per_cm3": 4.4, "volume_Å3_per_atom": 19.18, "magnetic_order": "none", "dimensions_of_bonding": 3, "is_polar": false, "nearest_neighbours_Å": {"Mg–Ga": 2.88, "In–Ga": 3.04}, "neighbours": {"Mg1": "6 Ga (2 at 2.88, 2 at 2.95 and 2 at 3.06 Å), 4 Mg at 3.08 Å and 2 In at 3.09 Å [cuboctahedron]", "Mg2": "7 Ga at 2.92 to 3.04 Å, 4 Mg (2 at 3.02 and 2 at 3.08 Å) and 1 In at 3.05 Å [cuboctahedron]", "In": "4 Ga at 3.04 Å and 8 Mg (4 at 3.05 and 4 at 3.09 Å) [cuboctahedron]", "Ga1": "8 Mg (4 at 2.88 and 4 at 2.94 Å) and 4 Ga at 3.13 Å [cuboctahedron]", "Ga2": "8 Mg (2 at 2.92, 4 at 3.04 and 2 at 3.06 Å), 2 Ga at 3.01 Å and 2 In at 3.04 Å [cuboctahedron]", "Ga3": "8 Mg (4 at 2.93 and 4 at 2.95 Å) and 4 Ga (2 at 3.01 and 2 at 3.13 Å) [cuboctahedron]"}, "lowest_mixture_of_other_formulas": [{"formula": "MgGa", "space_group": "Cmcm", "share_of_atoms": 0.833, "formation_energy_eV_per_atom": -0.173, "structure_is_by_analogy": true}, {"formula": "MgIn", "space_group": "P4/mmm", "share_of_atoms": 0.167, "formation_energy_eV_per_atom": -0.136, "structure_is_from": "the Materials Project"}], "energy_above_that_mixture_meV_per_atom": 45}, "structure": {"cell": {"a": 4.33, "b": 8.198, "c": 12.965}, "sites": [["Mg", "4g", 0, 0.2685, 0], ["Mg", "8l", 0, 0.2401, 0.3312], ["In", "2b", 0, 0.5, 0.5], ["Ga", "2c", 0.5, 0.5, 0], ["Ga", "4i", 0, 0, 0.1643], ["Ga", "4j", 0.5, 0, 0.3257]], "relaxed_in": "r²SCAN", "before_relaxation": {"source": "a calculated one from the Alexandria database", "space_group": "C2/m", "cell": {"a": 9.201, "b": 13.284, "c": 4.416, "beta": 117.61}, "sites": [["Mg", "4i", 0.2693, 0, 0.7708], ["Mg", "8j", 0.2391, 0.3309, 0.7374], ["In", "2a", 0, 0, 0], ["Ga", "2d", 0, 0.5, 0.5], ["Ga", "4g", 0, 0.3246, 0], ["Ga", "4h", 0, 0.163, 0.5]]}}, "notes_on_the_results": {"notes": ["The crystal's relaxation began in space group C2/m with 12 atoms in the primitive cell, and ended within 0.03 Å of the higher symmetry of space group Immm.", "The relaxed crystal is itself among the listed phases, one from Alexandria.", "No moments survive from a start with parallel spins."]}, "run_times": {"relaxation_and_ground_state": ["The learned potential PET-MAD, first guess at the structure, which DFT may not use (12 atoms): 10 s on 4 vCPUs (AMD EPYC).", "r²SCAN single point, 2 runs (12 atoms): 12 s (135 k-points, light settings) and 17 s (45 k-points, spin-polarised) on 4 vCPUs (AMD EPYC).", "r²SCAN single point (12 atoms, 135 k-points, spin-polarised, light settings): 8 s on 16 vCPUs (AMD EPYC).", "r²SCAN relaxation, 2 runs (12 atoms): 21 s (160 k-points, 10 steps) and 27 s (384 k-points, 7 steps) on 16 vCPUs (AMD EPYC).", "r²SCAN single point with band energies (12 atoms, 189 k-points, bands at 166 k-points): 15 s on 16 vCPUs (AMD EPYC).", "Together these used 22 vCPU-minutes."]}}